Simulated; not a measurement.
{"formula": "Bi2Ge3Te6", "space_group": "R3m", "property": "orbital make-up of the electronic states", "method": {"name": "r²SCAN+rVV10, with Löwdin's projections of the states", "program": "our DFT code", "known_error": "In our tests on 61 crystals, our DFT code and VASP agreed within 0.05 eV on a centre and 1 point on a share nine times in ten, but another choice of orbitals often changes a share by 10 to 60% of itself, and typically moves a centre by 0.1 eV, or by 0.3 for an early metal's d and 0.7 for a metal's p."}, "notes": ["Our DFT code projects the states on free atoms' orbitals, made orthogonal by Löwdin's method, and our own script averages over energy, so counts and shares are approximate.", "A shell's centre is the mean energy of the middle 80% of its filled states, over all its element's atoms, and its marks are the means around their 10% and 90% points. Its count includes its share of the bonds, so a formally empty shell has one too.", "Energies are from the Fermi level, and states are counted down to −17 eV. A shell may have gaps between its marks, so its centre is a mean and needn't be a level. Weight in a distant band can pull a mark far out, and the centre too.", "Densities of states are of both spins, and are converged to about 5%, except beside narrow peaks and in dips. Those at the Fermi level are averaged over about 0.1 eV, so beside a steep edge they take in its tail.", "The rest of the states lies in shells that aren't named, such as most elements' outer s, or in no orbital, as between the atoms.", "These states are calculated without spin–orbit coupling, which would split Bi 6p and Te 5p.", "The remaining notes are on the crystal's structure and ground state.", "A real form can lie above another if it is made at high pressure or temperature. DFT can also misrank two forms, as r²SCAN puts rutile above anatase, and hcp Co above bcc."], "caution": "The crystal's structure or ground state is in some doubt; see the notes after the results.", "structure": {"cell": {"a": 4.242, "c": 64.659}, "sites": [["Bi", "3a", 0, 0, 0], ["Bi", "3a", 0, 0, 0.2679], ["Ge", "3a", 0, 0, 0.4504], ["Ge", "3a", 0, 0, 0.5398], ["Ge", "3a", 0, 0, 0.7281], ["Te", "3a", 0, 0, 0.0831], ["Te", "3a", 0, 0, 0.185], ["Te", "3a", 0, 0, 0.3615], ["Te", "3a", 0, 0, 0.6343], ["Te", "3a", 0, 0, 0.8051], ["Te", "3a", 0, 0, 0.9067]], "relaxed_in": "r²SCAN+rVV10", "starting_structure": "a calculated one from the Materials Project"}, "values": {"filled_shells": {"Bi 6s": {"electrons_per_atom": 2.0, "centre_eV": -11.83, "lower_mark_eV": -14.1, "upper_mark_eV": -5.7}, "Bi 6p": {"electrons_per_atom": 2.7, "centre_eV": null, "lower_mark_eV": null, "upper_mark_eV": -2.2}, "Ge 4s": {"electrons_per_atom": 1.8, "centre_eV": -7.89, "lower_mark_eV": -11.7, "upper_mark_eV": -1.8}, "Ge 4p": {"electrons_per_atom": 2.3, "centre_eV": null, "lower_mark_eV": null, "upper_mark_eV": -1.5}, "Te 5s": {"electrons_per_atom": 1.8, "centre_eV": -11.79, "lower_mark_eV": -13.4, "upper_mark_eV": -7.4}, "Te 5p": {"electrons_per_atom": 4.2, "centre_eV": -3.37, "lower_mark_eV": -6.8, "upper_mark_eV": -1.5}}, "states_at_the_fermi_level_per_eV_per_atom": 0.095, "mean_states_per_eV_per_atom_in_ranges_from_the_fermi_level": {"−1.5 to 0 eV": 0.24, "−0.3 to 0 eV": 0.059, "0 to 0.3 eV": 0.26, "0 to 1.5 eV": 0.49}, "shares_at_the_fermi_level_percent": {"Bi 6p": 38, "Te 5p": 30, "Ge 4p": 16, "Te 5s": 9, "Ge 4s": 4, "the rest": 4}, "states_at_the_fermi_level_per_eV_per_atom_of_its_element": {"Bi 6s": 0.001, "Bi 6p": 0.2, "Ge 4s": 0.012, "Ge 4p": 0.054, "Te 5s": 0.016, "Te 5p": 0.052}}, "ground_state": {"method": "r²SCAN+rVV10", "program": "our DFT code", "energy_above_hull_meV_per_atom": 58, "magnetic_order": "none"}, "notes_on_the_results": {"notes": ["Part of Bi 6p lies far down, among the s bands, which pull its lower mark down to −10.1 eV, and can pull its centre too, which comes out at −4.58 eV, so neither is given as a value.", "Part of Ge 4p lies far down, among the s bands, which pull its lower mark down to −10.5 eV, and can pull its centre too, which comes out at −3.99 eV, so neither is given as a value.", "Within 1.5 eV of the Fermi level the density of states, per eV and atom and averaged over about 0.1 eV, is highest (1.09) at +0.45 eV. It stays above half of that from +0.28 to +0.78 eV. Within 1.5 eV of the Fermi level it is lowest (0.057) at −0.20 eV.", "The remaining notes are on the crystal's structure and ground state.", "Another structure of this formula, one built by analogy with a form of Ge₃As₂Te₆, in space group R-3m, lies 15 meV per atom below the crystal.", "The ground state's bands, in r²SCAN+rVV10, touch or overlap only slightly, and that functional can close a real gap."]}, "run_times": {"this_property": ["Our DFT code, r²SCAN+rVV10 single point with density of states (11 atoms, 10×10×10 k-mesh, 18×18×18 k-mesh for the density of states): 2.2 min on 16 vCPUs (AMD EPYC)."]}}